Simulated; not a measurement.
{"formula": "K2USbO6", "space_group": "Fm-3m", "property": "relaxed structure and formation energy", "method": {"name": "r²SCAN+U (U = 1 eV on uranium)", "program": "dft", "known_error": "On oxides and halides of Ce and uranium in our tests, it missed measured formation enthalpies by 0.04 eV per atom on average."}, "notes": ["A learned potential took the relaxation's first steps, and DFT finished it. No distortion of lower symmetry was looked for, except any that an order of spins or orbitals brings, so the crystal may be unstable against one.", "The values with spin–orbit coupling rest on a further run, with no atom moved and the spins started along c. All the others leave it out.", "The hull is built from a list of measured and predicted phases of these elements, in the same method. Most of those were relaxed by a learned potential and then loosely by DFT, which in a few left the potential's cell as it was.", "The energies of the metals with a U, and of O₂, F₂ and Cl₂, each have a shift that is fitted to measured formation enthalpies.", "Our list of phases has no other structure of this formula, so none was compared.", "The moments on uranium are the spins alone, without the orbital moment, which opposes the spin and is usually as large or larger. The real moments on uranium, and their order, may be quite different, or they may vanish.", "Uranium has no stable isotope, so this crystal is radioactive.", "Its gap is called direct or indirect in the zone of the magnetic cell, which is twice as large as the crystal's primitive cell and folds its bands.", "The formation energy isn't corrected for spin–orbit coupling.", "In our tests on UO₂, CeO₂ and CeF₃, the gap in r²SCAN+U was about 1 to 3 eV too narrow (against the measured gaps in Chen and Kaltsoyannis, J. Phys. Chem. C 126, 11426, 2022; Lukens et al., Chemical Science, 2023; and Itoh et al., Journal of Luminescence, 2009).", "With spin–orbit coupling a gap in r²SCAN+U is usually too narrow, so it needn't be nearer the real one than the gap without.", "r²SCAN+U can choose the wrong magnetic order, or give one to a crystal that really has none."], "caution": "Some of these results are doubtful; see the notes after them.", "structure": {"cell": {"a": 8.28}, "sites": [["K", "8c", 0.25, 0.25, 0.25], ["U", "4a", 0, 0, 0], ["Sb", "4b", 0.5, 0.5, 0.5], ["O", "24e", 0.2592, 0, 0]], "relaxed_in": "r²SCAN+U (U = 1 eV on uranium)", "before_relaxation": {"source": "a calculated one from the Alexandria database", "space_group": "Fm-3m", "cell": {"a": 8.36}, "sites": [["K", "8c", 0.25, 0.25, 0.25], ["U", "4a", 0, 0, 0], ["Sb", "4b", 0.5, 0.5, 0.5], ["O", "24e", 0.2579, 0, 0]]}}, "values": {"formation_energy_eV_per_atom": -2.544, "energy_above_hull_meV_per_atom": 0, "band_gap_eV": 2.23, "gap_is_direct": true, "least_direct_gap_eV": 2.23, "density_g_per_cm3": 6.25, "volume_Å3_per_atom": 14.19, "magnetic_order": "antiferromagnetic", "kind_of_order_is_decided_in_this_method": true, "net_moment_μB_per_formula_unit": 0.0, "band_gap_with_spin_orbit_eV": 2.1, "dimensions_of_bonding": 3, "is_polar": false, "nearest_neighbours_Å": {"Sb–O": 1.99, "U–O": 2.15, "K–O": 2.93}, "neighbours": {"K": "12 O at 2.93 Å [KO₁₂ cuboctahedron]", "U": "6 O at 2.15 Å [UO₆ octahedron]", "Sb": "6 O at 1.99 Å [SbO₆ octahedron]", "O": "1 Sb at 1.99 Å, 1 U at 2.15 Å and 4 K at 2.93 Å"}, "shortest_distances_of_other_pairs_Å": {"K–U": 3.59, "K–Sb": 3.59}, "lowest_mixture_of_other_formulas": [{"formula": "KSbO3", "space_group": "Pn-3", "share_of_atoms": 0.5, "formation_energy_eV_per_atom": -1.875, "structure_is_from": "the Materials Project"}, {"formula": "KUO3", "space_group": "Pm-3m", "share_of_atoms": 0.5, "formation_energy_eV_per_atom": -3.177, "structure_is_from": "the Materials Project"}], "energy_above_that_mixture_meV_per_atom": -18}, "notes_on_the_results": {"notes": ["Through its 6 O, U shares corners with 6 Sb. Through its 6 O, Sb shares corners with 6 U. That count leaves out K.", "The formation energy is relative to bcc K, uranium's fitted energy, rhombohedral Sb and O₂'s fitted energy.", "Occupations of the f shells' natural orbitals, out of 1 for each spin, with U = 1 eV on uranium: U, majority 1.00, 0.20 × 3, 0.10 × 3 and minority 0.16 × 3, 0.09 × 3, 0.00. These 5f orbitals are found without spin–orbit coupling, which would mix them, so the real states are combinations of them.", "The electrons with a U may settle in several states, and this is the lowest that a search found in this cell."]}, "run_times": {"relaxation_and_ground_state": ["The learned potential PET-OMat, first guess at the structure, which DFT may not use (10 atoms): 7 s on 4 vCPUs (Intel Xeon).", "r²SCAN+U single point, 10 runs: from 3 s (10 atoms, 4×4×4 k-mesh, light settings) to 30 s (10 atoms, 432 k-points, spin-polarised) on 4 vCPUs (Intel Xeon), summing to 2.5 min.", "r²SCAN+U single point (20 atoms, 216 k-points, spin-polarised): 24 s on 16 vCPUs (Intel Xeon).", "r²SCAN+U search for the lowest filling of the orbitals, 2 runs (spin-polarised, light settings): 16 s (20 atoms, 8 k-points) and 23 s (10 atoms, 16 k-points) on 4 vCPUs (Intel Xeon).", "r²SCAN+U relaxation (10 atoms, 4×4×4 k-mesh, spin-polarised, 5 steps): 44 s on 4 vCPUs (Intel Xeon).", "r²SCAN+U single point with band energies, 3 runs (20 atoms, 216 k-points, spin-polarised): from 35 s (bands at 66 k-points) to 43 s (bands at 49 k-points) on 16 vCPUs (Intel Xeon), summing to 2.0 min.", "r²SCAN+U single point with band energies (20 atoms, 36 k-points, bands at 12 k-points, spin-polarised): 54 s on 4 vCPUs (Intel Xeon).", "r²SCAN+U+SOC single point with band energies, 2 runs (20 atoms, 36 k-points): 1.8 min (bands at 12 k-points) and 7.9 min (with a search for the band edges over many further k-points) on 16 vCPUs (Intel Xeon).", "Together these used 3.6 vCPU-hours."]}}